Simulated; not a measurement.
{"formula": "La4PdSn8", "space_group": "Pmm2", "property": "plasma frequency and Fermi velocity", "method": {"name": "r²SCAN", "program": "The DFT code and BoltzTraP2 26.3.1", "known_error": "In our tests on 28 metals, its plasma frequencies missed the measured ones by 13% in the median and were mostly too high, most of all in the magnets Fe and FeSn, at 1.7 and 2.6 times the measured."}, "notes": ["BoltzTraP2 interpolated the bands from 118 irreducible k-points. The sums over the Fermi surface are at 300 K, without spin–orbit coupling. The plasma frequency is Drude's, unscreened. All electrons are taken to have one mean free path λ, which isn't calculated. Correlations that make electrons heavier are left out."], "values": {"plasma_frequency_eV": 3.25, "rms_fermi_velocity_1e5_m_per_s": 5.77, "resistivity_times_mean_free_path_1e-16_ohm_m2": 28.9, "lowest_plasma_frequency_eV": 1.41, "highest_plasma_frequency_eV": 4.07, "resistivity_times_mean_free_path_along_best_axis_1e-16_ohm_m2": 18.7, "resistivity_times_mean_free_path_along_worst_axis_1e-16_ohm_m2": 108}, "structure": {"cell": {"a": 4.495, "b": 4.574, "c": 18.14}, "sites": [["La", "1a", 0, 0, 0], ["La", "1b", 0, 0.5, 0.4936], ["La", "1c", 0.5, 0, 0.2065], ["La", "1d", 0.5, 0.5, 0.707], ["Pd", "1a", 0, 0, 0.7858], ["Sn", "1a", 0, 0, 0.3543], ["Sn", "1a", 0, 0, 0.6414], ["Sn", "1b", 0, 0.5, 0.1587], ["Sn", "1b", 0, 0.5, 0.8645], ["Sn", "1c", 0.5, 0, 0.5403], ["Sn", "1c", 0.5, 0, 0.8646], ["Sn", "1d", 0.5, 0.5, 0.0544], ["Sn", "1d", 0.5, 0.5, 0.3456]], "relaxed_in": "r²SCAN", "starting_structure": "a calculated one from the Alexandria database"}, "ground_state": {"method": "r²SCAN", "program": "dft", "energy_above_hull_meV_per_atom": 20, "magnetic_order": "none"}, "notes_on_the_results": {"notes": ["The plasma frequency is 4.07 eV along a, 3.62 along b and 1.41 along c, with a root mean square of 3.25. On their own k-mesh, these sums have 0.35 states per eV and atom at the Fermi level.", "The resistivity times λ is 18.7 × 10⁻¹⁶ Ω m² along a, 24.3 along b and 108 along c, with a harmonic mean of 28.9."]}, "run_times": {"this_property": ["r²SCAN single point with band energies, 3 runs (13 atoms, 140 k-points): from 21 s (bands at 52 k-points) to 62 s (bands at 320 k-points) on 16 vCPUs (AMD EPYC), summing to 2.0 min.", "BoltzTraP2, band interpolation and Boltzmann transport, 2 runs (13 atoms, 8 bands): 4 s (52 irreducible k-points) and 5 s (118 irreducible k-points) on 4 vCPUs (AMD EPYC).", "Together these used 32 vCPU-minutes."]}}